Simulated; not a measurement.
{"formula": "NaLiMnSe3", "space_group": "P2_1/m", "property": "relaxed structure and formation energy", "method": {"name": "r²SCAN", "program": "dft", "known_error": "On magnetic metals in our tests, it missed measured formation enthalpies by 0.08 eV per atom and volumes by 2% on average. Its competing phases and elements may have used any of our builds. Put on one zero, their energies agreed within 0.13 meV per atom in nine of ten, but about one magnetic run in fifty ended in another state."}, "notes": ["A learned potential took the relaxation's first steps, and DFT finished it. No distortion of lower symmetry was looked for, except any that an order of spins or orbitals brings, so the crystal may be unstable against one.", "The hull is built from a list of measured and predicted phases of these elements, in the same method. Most of those were relaxed by a learned potential and then loosely by DFT, which in a few left the potential's cell as it was.", "In our tests the cohesive energies of 22 transition metals missed by 0.4 eV per atom on average, and a compound carries its elements' errors in proportion.", "The states at the Fermi level are averaged over about 0.1 eV.", "A label such as Se1 counts that element's sites, in the structure's order.", "Our list of phases has no other structure of this formula, so none was compared.", "Without a U, r²SCAN can turn an insulating sulfide or selenide with moments into a metal, as r²SCAN did GaV₄S₈ in our tests, though most such metals had no gap in HSE06 either.", "r²SCAN can give a metal moments that are too large, or that the real one lacks, and can choose the wrong order."], "structure": {"cell": {"a": 7.329, "b": 3.794, "c": 9.423, "beta": 107.92}, "sites": [["Na", "2e", 0.206, 0.25, 0.1707], ["Li", "2e", 0.4243, 0.25, 0.8989], ["Mn", "2e", 0.8169, 0.25, 0.3478], ["Se", "2e", 0.4049, 0.25, 0.6364], ["Se", "2e", 0.7692, 0.25, 0.0702], ["Se", "2e", 0.942, 0.25, 0.6259]], "relaxed_in": "r²SCAN", "before_relaxation": {"source": "a calculated one from the Alexandria database", "space_group": "P2_1/m", "cell": {"a": 7.371, "b": 3.777, "c": 9.561, "beta": 109.15}, "sites": [["Na", "2e", 0.2142, 0.25, 0.1762], ["Li", "2e", 0.4242, 0.25, 0.897], ["Mn", "2e", 0.8146, 0.25, 0.3461], ["Se", "2e", 0.4065, 0.25, 0.6372], ["Se", "2e", 0.7733, 0.25, 0.0733], ["Se", "2e", 0.9442, 0.25, 0.6221]]}}, "values": {"formation_energy_eV_per_atom": -0.956, "energy_above_hull_meV_per_atom": 75, "cohesive_energy_eV_per_atom": 3.2, "band_gap_eV": 0.0, "states_at_fermi_level_per_eV_per_atom": 0.12, "unenhanced_sommerfeld_coefficient_mJ_per_K2_per_mol_of_atoms": 0.29, "density_g_per_cm3": 4.29, "volume_Å3_per_atom": 20.78, "magnetic_order": "ferromagnetic", "kind_of_order_is_decided_in_this_method": true, "net_moment_μB_per_formula_unit": 3.0, "dimensions_of_bonding": 3, "is_polar": false, "nearest_neighbours_Å": {"Li–Se": 2.43, "Mn–Se": 2.5, "Na–Se": 3.01}, "neighbours": {"Na": "7 Se at 3.01 to 3.44 Å and 1 Li at 3.41 Å", "Li": "4 Se (1 at 2.43, 2 at 2.44 and 1 at 2.55 Å) [LiSe₄ tetrahedron, angles 102 to 115°]", "Mn": "6 Se (1 at 2.50, 3 at 2.53 and 2 at 2.55 Å) [MnSe₆ octahedron, angles 83 to 100°]", "Se1": "1 Li at 2.43 Å, 2 Mn at 2.53 Å and 2 Na at 3.44 Å", "Se2": "3 Li (2 at 2.44 and 1 at 2.55 Å), 1 Mn at 2.53 Å and 3 Na (2 at 3.01 and 1 at 3.05 Å)", "Se3": "3 Mn (1 at 2.50 and 2 at 2.55 Å) and 2 Na at 3.12 Å"}, "shortest_distances_of_other_pairs_Å": {"Li–Li": 2.68, "Li–Mn": 3.1, "Na–Mn": 3.72, "Mn–Mn": 3.78, "Na–Na": 3.79}, "lowest_mixture_of_other_formulas": [{"formula": "NaMnSe2", "space_group": "R-3m", "share_of_atoms": 0.5, "formation_energy_eV_per_atom": -1.007, "structure_is_by_analogy": true}, {"formula": "Li2Se", "space_group": "Fm-3m", "share_of_atoms": 0.25, "formation_energy_eV_per_atom": -1.429, "structure_is_from": "the Materials Project"}, {"formula": "NaSe2", "space_group": "I-42d", "share_of_atoms": 0.125, "formation_energy_eV_per_atom": -0.685, "structure_is_from": "the Materials Project"}, {"formula": "MnSe2", "space_group": "P-3m1", "share_of_atoms": 0.125, "formation_energy_eV_per_atom": -0.675, "structure_is_from": "our own calculations"}], "energy_above_that_mixture_meV_per_atom": 75}, "notes_on_the_results": {"notes": ["Through its 7 Se, Na shares faces with 2 Na and 1 Mn, edges with 2 Na, 3 Li and 1 Mn, and corners with 5 Li and 8 Mn. Through its 4 Se, Li shares edges with 3 Na, 2 Li and 2 Mn, and corners with 5 Na, 2 Li (Li–Se–Li 102°) and 1 Mn. Through its 6 Se, Mn shares a face with 1 Na, edges with 1 Na, 2 Li and 4 Mn, and corners with 8 Na and 1 Li.", "The formation energy is relative to bcc Na, bcc Li, antiferromagnetic δ-Mn (lower in r²SCAN than its usual form) and trigonal Se.", "The MnSe₂ in the mixture lies 47 meV per atom below a measured form, which is in space group Pa-3 (COD 1010097).", "It has no gap, as the valence and conduction bands overlap, by at least 0.29 eV."]}, "run_times": {"relaxation_and_ground_state": ["The learned potential PET-OMat, first guess at the structure, which DFT may not use (12 atoms): 9 s on 4 vCPUs (AMD EPYC).", "r²SCAN single point (12 atoms, 36 k-points, spin-polarised): 20 s on 4 vCPUs (Intel Xeon).", "r²SCAN single point, 18 runs (spin-polarised): from 9 s (24 atoms, 84 k-points, light settings) to 75 s (24 atoms, 180 k-points) on 16 vCPUs, summing to 8.4 min.", "r²SCAN relaxation (12 atoms, 168 k-points, spin-polarised, 5 steps): 27 s on 16 vCPUs (Intel Xeon).", "r²SCAN single point with band energies, 3 runs (12 atoms, 360 k-points, spin-polarised): from 15 s (bands at 14 k-points) to 50 s (bands at 270 k-points) on 16 vCPUs, summing to 94 s.", "Together these used 2.8 vCPU-hours."]}}